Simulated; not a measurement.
{"formula": "MgCd2ZnSe4", "space_group": "I-4", "property": "point defect", "of": {"defect": "Mg on Zn's site"}, "method": {"name": "r²SCAN+rVV10 supercell at one k-point, searched from several starting structures in PBEsol, corrected for its size, and set against HSE06's band edges", "program": "VASP 6.6.1, with our DFT code for the band edges and the permittivity, and pydefect 0.10.1 for the correction", "known_error": "This sort of defect wasn't checked systematically, but donors' levels deeper than 0.1 eV were 0.4 eV from measured ones on average, and anion vacancies' 0.6 eV; formation energies were 0.5 eV off for Schottky and Frenkel pairs, nearly all in halides, and a like calculation of neutral oxygen vacancies was 0.8 eV off."}, "notes": ["Charges from +2 to −2 were calculated, in a supercell of 48 atoms whose images lie 11.1 Å apart. There, at one mean-value k-point, away from Γ, VASP relaxed 13 defect structures with PBEsol, and then, with r²SCAN+rVV10, the best at each charge that the defect held. A relaxation stops, often at its first step in the second functional, once it is predicted to gain under 4 meV more in the first or 8 meV in the second, and that gain is counted. One that runs out of steps may have up to 50 meV left. The size correction (after Kumagai and Oba) uses a static permittivity of 8.8.", "An electron that might trap itself beside it wasn't sought. Only the nearest neighbours are listed, so longer bonds may be left out.", "The remaining notes are on the crystal's structure and ground state.", "The gap in r²SCAN+rVV10 is typically 20 to 30% too narrow, by our tests."], "structure": {"cell": {"a": 5.946, "c": 11.843}, "sites": [["Mg", "2a", 0, 0, 0], ["Cd", "2b", 0, 0, 0.5], ["Cd", "2c", 0, 0.5, 0.25], ["Zn", "2d", 0, 0.5, 0.75], ["Se", "8g", 0.2299, 0.2579, 0.8716]], "relaxed_in": "r²SCAN+rVV10", "starting_structure": "a calculated one from the Open Quantum Materials Database"}, "values": {"host_band_gap_eV": 2.23, "stable_charges": [0], "transition_levels": [], "formation_energy_with_fermi_level_at_valence_band_top_eV": {"+2": 0.95, "0": 0.0}, "formation_energy_with_fermi_level_in_mid_gap_eV": 0.0, "growth_for_these_energies": {"favours_the_defect": "most", "chemical_potentials_from_elements_at_0_K_eV": {"Mg": -1.49, "Zn": -0.2}, "in_equilibrium_with": ["the phases into which the crystal would decompose, in its place", "solid CdSe from the Materials Project", "solid MgSe from the Materials Project"]}}, "ground_state": {"method": "r²SCAN+rVV10", "program": "our DFT code", "energy_above_hull_meV_per_atom": 12, "magnetic_order": "none"}, "notes_on_the_results": {"notes": ["Aligned by the mean electrostatic potential, HSE06's valence-band top lies 0.30 eV below r²SCAN+rVV10's, and its conduction-band bottom 0.21 eV above r²SCAN+rVV10's, whose gap is 1.72 eV with the supercell's settings. Unless it is said below, a deep level stays put while those edges move, so its depth changes by that edge's shift.", "The defect is neutral at every Fermi level, with no level in the gap. No positive state was found to be stable in the gap (though the crossing (+2/0) lies only 0.48 eV inside the valence band).", "At a charge of 0, it has 4 Se at 2.55 Å, where Zn had 4 Se at 2.45 Å.", "These energies put the crystal 12 meV per atom above its competing phases of other formulas, which is within the functional's error, so it is taken as level with them, which narrows the chemical potentials' range or fixes them."]}, "run_times": {"this_property": ["Our DFT code, r²SCAN single point, 2 runs (8 atoms): 6 s (4×4×4 k-mesh) and 14 s (200 k-points) on 4 vCPUs.", "Our DFT code, r²SCAN single point with band energies, 3 runs (8 atoms): from 11 s (4×4×4 k-mesh, bands at 62 k-points) to 14 s (5×5×5 k-mesh, bands at 4 k-points) on 4 vCPUs, summing to 39 s.", "Our DFT code, HSE06 single point (8 atoms, 4×4×4 k-mesh): 39 s on 16 vCPUs (AMD EPYC).", "Our DFT code, r²SCAN DFPT Γ-point phonons, permittivity and Born charges with their ground state (8 atoms, 75 k-points, further k-points of its own for the field's response): 43 s on 16 vCPUs (AMD EPYC).", "pydefect, finite-size charge corrections, 15 runs: 2 to 3 s each on 4 vCPUs (AMD EPYC), summing to 33 s.", "Its runs, timed or not, include those on the perfect crystal, and any on an element, but not those behind its hull of competing phases."]}}